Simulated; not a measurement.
{"formula": "Ba2YFeO5", "space_group": "P2_1/c", "property": "a calculation that gave no result", "of": {"calculation": "the dielectric response"}, "method": {"name": "the dielectric response, for the crystal as relaxed in r²SCAN+U (U = 2.5 eV on Fe)", "program": "dft"}, "notes": ["Perturbation theory here doesn't take r²SCAN+U with spin. So this calculation moves atoms for the vibrations and the Born charges, and takes the electronic permittivity from HSE06, or failing that from PBEsol. It also repeats the whole in PBEsol, for comparison.", "The remaining notes are on the crystal's structure and ground state.", "In our tests on oxides, the gap in r²SCAN with a U missed measured ones by 0.5 eV on average, and was about as often too wide as too narrow.", "r²SCAN+U can choose the wrong magnetic order, or give one to a crystal that really has none."], "structure": {"cell": {"a": 7.837, "b": 6.085, "c": 14.631, "beta": 120.41}, "sites": [["Ba", "4e", 0.1127, 0.241, 0.1184], ["Ba", "4e", 0.366, 0.738, 0.3479], ["Y", "4e", 0.138, 0.2516, 0.87], ["Fe", "4e", 0.3411, 0.7353, 0.0837], ["O", "4e", 0.0289, 0.5507, 0.7751], ["O", "4e", 0.1588, 0.735, 0.6314], ["O", "4e", 0.2555, 0.5492, 0.4761], ["O", "4e", 0.2899, 0.046, 0.5212], ["O", "4e", 0.3858, 0.2343, 0.8226]], "relaxed_in": "r²SCAN+U (U = 2.5 eV on Fe)", "starting_structure": "a calculated one from the Materials Project"}, "ground_state": {"method": "r²SCAN+U", "program": "dft", "energy_above_hull_meV_per_atom": 0, "magnetic_order": "antiferromagnetic"}, "notes_on_the_results": {"notes": ["It was stopped before it finished."]}, "run_times": {"this_calculation": ["r²SCAN+U finite-difference Γ-point phonons with their ground state, unfinished (72 atoms, 8 k-points, spin-polarised): 6.0 h on 16 vCPUs (AMD EPYC)."]}}